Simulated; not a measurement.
{"formula": "Y2PtSi3", "space_group": "P6/mmm", "property": "relaxed structure and formation energy", "method": {"name": "r²SCAN", "program": "dft", "known_error": "On alloys and other crystals with few anions or none in our tests, it missed measured formation enthalpies by 0.05 eV per atom and volumes by 1.5% on average. Its competing phases and elements may have used one too. Put on one zero, their energies agreed within 0.13 meV per atom in nine of ten, but about one magnetic run in fifty ended in another state."}, "notes": ["The values with spin–orbit coupling rest on a further run, with no atom moved. All the others leave it out.", "The hull is built from a list of measured and predicted phases of these elements, in the same method. Most of those were relaxed by a learned potential and then loosely by DFT, which in a few left the potential's cell as it was.", "In our tests the cohesive energies of 22 transition metals missed by 0.4 eV per atom on average, and a compound carries its elements' errors in proportion.", "The states at the Fermi level are averaged over about 0.1 eV.", "A label such as Y1 counts that element's sites, in the structure's order.", "The formation energy is relative to hcp Y (ferromagnetic in r²SCAN, unlike the real metal; the moments lower it by about 40 meV per atom), fcc Pt and diamond Si."], "structure": {"cell": {"a": 8.099, "c": 4.12}, "sites": [["Y", "1a", 0, 0, 0], ["Y", "3f", 0.5, 0, 0], ["Pt", "2d", "1/3", "2/3", 0.5], ["Si", "6m", 0.166, 0.332, 0.5]], "relaxed_in": "r²SCAN", "before_relaxation": {"source": "a calculated one from the Materials Cloud three-dimensional crystals database, as copied in the data set Massive Atomic Diversity", "space_group": "P6_3/mmc", "cell": {"a": 8.126, "c": 7.82}, "sites": [["Y", "2b", 0, 0, 0.25], ["Y", "6h", 0.4883, 0.9766, 0.25], ["Pt", "4f", "1/3", "2/3", 0.5402], ["Si", "12k", 0.1658, 0.3316, 0.503]]}}, "values": {"formation_energy_eV_per_atom": -1.089, "energy_above_hull_meV_per_atom": 0, "cohesive_energy_eV_per_atom": 5.74, "band_gap_eV": 0.0, "states_at_fermi_level_per_eV_per_atom": 0.36, "unenhanced_sommerfeld_coefficient_mJ_per_K2_per_mol_of_atoms": 0.85, "density_g_per_cm3": 6.49, "volume_Å3_per_atom": 19.5, "magnetic_order": "none", "formation_energy_with_spin_orbit_eV_per_atom": -1.084, "band_gap_with_spin_orbit_eV": 0.0, "states_at_fermi_level_with_spin_orbit_per_eV_per_atom": 0.36, "dimensions_of_bonding": 3, "is_polar": false, "nearest_neighbours_Å": {"Si–Si": 2.33, "Pt–Si": 2.35, "Y–Si": 3.11, "Y–Pt": 3.12}, "neighbours": {"Y1": "12 Si at 3.11 Å", "Y2": "4 Pt at 3.12 Å and 8 Si at 3.12 Å", "Pt": "3 Si at 2.35 Å and 6 Y at 3.12 Å", "Si": "2 Si at 2.33 Å, 1 Pt at 2.35 Å and 6 Y (2 at 3.11 and 4 at 3.12 Å)"}, "lowest_mixture_of_other_formulas": [{"formula": "YPtSi2", "space_group": "Cmcm", "share_of_atoms": 0.667, "formation_energy_eV_per_atom": -1.048, "structure_is_by_analogy": true}, {"formula": "YSi", "space_group": "Cmcm", "share_of_atoms": 0.333, "formation_energy_eV_per_atom": -0.9, "structure_is_from": "the Materials Project"}], "energy_above_that_mixture_meV_per_atom": -90}, "notes_on_the_results": {"notes": ["DFT reaches this structure both by itself and after a learned potential has taken the relaxation's first steps. No distortion of lower symmetry was looked for, except any that an order of spins or orbitals brings, so the crystal may be unstable against one.", "The crystal's relaxation began in space group P6_3/mmc with 24 atoms in the primitive cell, and ended within 0.03 Å of the higher symmetry of space group P6/mmm.", "Learned potentials relaxed some other structures of this formula and put them higher, and DFT didn't calculate them, so one may still be lower. The nearest is in space group Imm2, and is estimated to lie about 50 meV per atom higher.", "The relaxed crystal is itself among the listed phases, one built by analogy with a form of Y₂PdSi₃.", "No lower state came from starting with parallel spins."]}, "run_times": {"relaxation_and_ground_state": ["The learned potential PET-MAD, first guess at the structure, which DFT may not use (24 atoms): 16 s on 4 vCPUs (AMD EPYC).", "r²SCAN single point, 9 runs: from 11 s (12 atoms, 225 k-points, light settings) to 23 s (24 atoms, 3×3×3 k-mesh, spin-polarised) on 4 vCPUs (AMD EPYC), summing to 2.5 min.", "r²SCAN single point, 12 runs: from 10 s (24 atoms, 5×5×5 k-mesh, spin-polarised, light settings) to 24 s (48 atoms, 75 k-points, spin-polarised, light settings) on 16 vCPUs (AMD EPYC), summing to 2.7 min.", "r²SCAN relaxation, 3 runs: from 5 s (12 atoms, 225 k-points, 2 steps) to 13 s (24 atoms, 5×5×5 k-mesh, 6 steps) on 16 vCPUs (AMD EPYC), summing to 29 s.", "r²SCAN single point with band energies (12 atoms, 250 k-points, bands at 98 k-points): 10 s on 16 vCPUs (AMD EPYC).", "r²SCAN single point with density of states (12 atoms, 112 k-points, 896-point k-mesh for the density of states): 12 s on 4 vCPUs (AMD EPYC).", "r²SCAN+SOC single point with density of states (12 atoms, 112 k-points, 896-point k-mesh for the density of states): 16 s on 16 vCPUs (AMD EPYC).", "Together these used 70 vCPU-minutes."]}}